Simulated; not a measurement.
{"formula": "MgNb2Rh3", "space_group": "P4/mmm", "property": "Bader charges", "method": {"name": "r²SCAN, with Bader's analysis of the density", "program": "our DFT code", "known_error": "In our tests on over 100 crystals, our DFT code's and VASP's mean charges of an element differed by 0.01 e in the median, and by about 0.3 e at most, in perchlorates, where our DFT code's match a calculation with all the electrons."}, "notes": ["Sites are numbered by element in the order of the structure's list, and are given only where an element's atoms differ by 0.05 e or more.", "A Bader charge is not an oxidation state: in a salt it's usually smaller, and in an alloy it also counts how the atoms share the space.", "Our own script averages the atoms' charges, and gives any maximum of the density on a bond between two like atoms of a non-metal or metalloid to those atoms.", "Electrons between the atoms, as in an electride, count as an atom's unless the density has a maximum there."], "values": {"mean_charges_e": {"Mg": 1.57, "Nb": 1.15, "Rh": -1.29}, "charges_of_unlike_sites_e": {"Rh1": -1.07, "Rh2": -1.41}, "mean_basin_volumes_Å3": {"Mg": 5.2, "Nb": 13.4, "Rh": 20.2}}, "structure": {"cell": {"a": 2.944, "c": 10.69}, "sites": [["Mg", "1a", 0, 0, 0], ["Nb", "2g", 0, 0, 0.3244], ["Rh", "1d", 0.5, 0.5, 0.5], ["Rh", "2h", 0.5, 0.5, 0.1632]], "relaxed_in": "r²SCAN", "starting_structure": "a calculated one from the Alexandria database"}, "ground_state": {"method": "r²SCAN", "program": "our DFT code", "energy_above_hull_meV_per_atom": 43, "magnetic_order": "none"}, "run_times": {"this_property": ["Our DFT code, r²SCAN single point with Bader charges (6 atoms, 972 k-points): 18 s on 4 vCPUs (AMD EPYC)."]}}